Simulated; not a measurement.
{"formula": "Ti3GeC2", "space_group": "P6_3/mmc", "property": "relaxed structure and ground state", "method": {"name": "AM05", "program": "VASP 6.6.1", "in_general": "The crystal is relaxed with density functional theory in VASP, a plane-wave PAW code, using AM05, a GGA functional, with spin. DFT starts from a learned potential's guess (PET-MAD or PET-OMat) where that lies near the starting structure, and from the starting structure too where the guess goes far. A few collinear magnetic orders are tried wherever a moment survives, and the relaxation keeps the starting symmetry unless such an order lowers it. All this is at 0 K, for perfectly ordered crystals, without zero-point energy, spin–orbit coupling, a Hubbard U or long-range dispersion forces. VASP gives the energies, forces and stresses, and our own optimiser moves the atoms and the cell, with the stress corrected for the finite cutoff."}, "structure": {"cell": {"a": 3.059, "c": 17.7}, "sites": [["Ti", "2a", 0, 0, 0], ["Ti", "4f", "1/3", "2/3", 0.1326], ["Ge", "2b", 0, 0, 0.25], ["C", "4f", "1/3", "2/3", 0.5715]], "relaxed_in": "AM05", "starting_structure": "a calculated one from the Materials Project", "before_relaxation": {"space_group": "P6_3/mmc", "cell": {"a": 3.092, "c": 17.814}, "sites": [["Ti", "2a", 0, 0, 0], ["Ti", "4f", "1/3", "2/3", 0.133], ["Ge", "2b", 0, 0, 0.25], ["C", "4f", "1/3", "2/3", 0.572]]}}, "values": {"volume_Å3_per_atom": 11.96, "density_g_per_cm3": 5.56, "band_gap_eV": 0.0, "magnetic_order": "none"}, "notes_on_the_results": {"notes": ["Relaxed Ti₃GeC₂: space group P6_3/mmc, 12 atoms in the primitive cell, 11.96 Å³ per atom, 5.56 g/cm³", "Neighbours: Ti1 has 6 C at 2.17 Å and 12 Ti (6 at 2.94 and 6 at 3.06 Å) [TiC₆ octahedron]. Ti2 has 3 C at 2.07 Å, 3 Ge at 2.73 Å and 9 Ti (3 at 2.94 and 6 at 3.06 Å). Ge has 6 Ti at 2.73 Å and 6 Ge at 3.06 Å [anticuboctahedron]. C has 6 Ti (3 at 2.07 and 3 at 2.17 Å) [CTi₆ octahedron, angles 88 to 95°].", "Elemental C couldn't be calculated in AM05, so there is no formation energy.", "Magnetism: no moments. No lower state came from starting with parallel spins.", "Band gap (AM05): none, so it is a metal. Its electrons could fill whole bands, but these overlap the next by at least 1.18 eV. The density of states at the Fermi level, averaged over about 0.1 eV, is 0.30 per eV per atom."]}, "run_times": {"this_calculation": ["VASP, AM05 single point, 4 runs (12 atoms): from 35 s (242 k-points, light settings) to 91 s (242 k-points, spin-polarised, light settings) on 16 vCPUs, summing to 3.9 min.", "The learned potential PET-OMat, finite-difference Hessian to precondition DFT's relaxation, 2 runs (12 atoms): 8 to 10 s each on 4 vCPUs (Intel Xeon).", "VASP, AM05 relaxation, 2 runs (12 atoms): 3.7 min (507 k-points, 3 steps) and 4.3 min (200 k-points, 4 steps) on 16 vCPUs.", "VASP, AM05 single point with band energies (12 atoms, 507 k-points, bands at 90 k-points): 3.6 min on 16 vCPUs (Intel Xeon).", "Together these used 4.2 vCPU-hours."]}}